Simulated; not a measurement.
{"formula": "Ni5O4(AsO4)2", "space_group": "C2", "property": "pair of antisites", "of": {"defect": "As and Ni on each other's sites", "charge": 0}, "method": {"name": "r²SCAN+U (U = 2.4 eV on Ni) supercell, relaxed in a fixed cell", "program": "dft", "known_error": "It wasn't checked against measurement; in our tests larger cells changed it by up to 0.52 eV, and may change it by more where the two atoms aren't neighbours or leave their sites."}, "notes": ["Only the neutral defect was calculated, though in a crystal with a gap a charged one may cost less.", "An element's sites are numbered in the order in which the structure lists them.", "The remaining notes are on the crystal's structure and ground state.", "In our tests on oxides, the gap in r²SCAN with a U missed measured ones by 0.5 eV on average, and was about as often too wide as too narrow.", "r²SCAN+U can choose the wrong magnetic order, or give one to a crystal that really has none.", "With a U, an order of the d orbitals can distort a crystal far more than it really does."], "structure": {"cell": {"a": 9.328, "b": 8.63, "c": 5.054, "beta": 96.25}, "sites": [["Ni", "2a", 0, 0, 0], ["Ni", "2a", 0, 0.3314, 0], ["Ni", "2a", 0, 0.6637, 0], ["Ni", "2b", 0, 0.4887, 0.5], ["Ni", "2b", 0, 0.8428, 0.5], ["As", "4c", 0.1846, 0.1662, 0.5522], ["O", "4c", 0.0905, 0.4939, 0.8451], ["O", "4c", 0.0928, 0.8314, 0.8615], ["O", "4c", 0.1175, 0.1676, 0.8567], ["O", "4c", 0.1304, 0.009, 0.3735], ["O", "4c", 0.1305, 0.6623, 0.3836], ["O", "4c", 0.1309, 0.3276, 0.3768]], "relaxed_in": "r²SCAN+U (U = 2.4 eV on Ni)", "starting_structure": "a calculated one from the Materials Project"}, "values": {"energy_to_exchange_two_nearby_atoms_eV": null}, "ground_state": {"method": "r²SCAN+U", "program": "dft", "energy_above_hull_meV_per_atom": 96, "magnetic_order": "ferrimagnetic"}, "notes_on_the_results": {"notes": ["Its energy isn't settled. It changes the moments of atoms over 5.0 Å away by up to 0.6 μB, so the supercell has left the crystal's magnetic state. In a supercell of 76 atoms that repeats every 10.0 Å, the calculation gave 1.11 eV for the exchange of As–Ni3 (3.51 Å). The swap is set against the supercell relaxed without it, which lies 0.03 eV above the undistorted crystal. The cell's net moment changed by −2.00 μB. A lone swap's energy in this crystal may be very different, so nothing here counts as a value. A learned potential (PET-OMat) gave DFT its first guess.", "The remaining notes are on the crystal's structure and ground state.", "The crystal's relaxation began in space group C2/m with 19 atoms in the primitive cell, and didn't keep that symmetry."]}, "run_times": {"this_property": ["The learned potential PET-OMat, relaxations of a supercell with an antisite pair (76 atoms, 9 defect positions): 81 s on 16 vCPUs (AMD EPYC).", "r²SCAN+U relaxation in a fixed cell, 11 runs (76 atoms, 16 k-points, spin-polarised): from 2.4 min (6 steps) to 6.9 min (13 steps) on 16 vCPUs (AMD EPYC), summing to 46 min.", "r²SCAN+U single point, 20 runs (spin-polarised): from 20 s (19 atoms, 64 k-points) to 5.6 min (76 atoms, 60 k-points) on 16 vCPUs (AMD EPYC), summing to 37 min.", "Together these used 23 vCPU-hours.", "Its runs, timed or not, include those on the perfect crystal."]}}